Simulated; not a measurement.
{"formula": "C7H4N4O3Zn", "space_group": "P2_1/c", "property": "electric field gradients and quadrupole couplings", "method": {"name": "r²SCAN+rVV10", "program": "dft", "known_error": "In our tests on 74 crystals, 83 quadrupole couplings of various elements lay typically 10% from the measured ones, and within 25% four times in five, though small ones can be far off."}, "notes": ["The gradients are for atoms at rest. Vzz is the tensor's principal value of largest size. A coupling is the size of eQVzz/h, for the isotope's tabulated quadrupole moment Q (Stone, IAEA, INDC(NDS)-0833, 2021). A site's number counts its element's sites in the structure's order.", "Our tests had no ²H, and no ¹⁴N in a molecule. Where water or a CH₃, NH₃ or NH₄ group turns, a measured coupling is an average, and can be far smaller.", "The remaining notes are on the crystal's structure and ground state.", "The gap in r²SCAN+rVV10 is typically 20 to 30% too narrow, by our tests."], "caution": "Some of these results are doubtful; see the notes after them.", "structure": {"cell": {"a": 9.161, "b": 10.015, "c": 8.663, "beta": 110.17}, "sites": [["Zn", "4e", 0.1669, 0.1916, 0.3431], ["C", "4e", 0.0066, 0.058, 0.7353], ["C", "4e", 0.1159, 0.7076, 0.9395], ["C", "4e", 0.1845, 0.5838, 0.991], ["C", "4e", 0.2834, 0.6867, 0.6526], ["C", "4e", 0.3105, 0.5697, 0.1418], ["C", "4e", 0.3607, 0.1857, 0.1594], ["C", "4e", 0.486, 0.699, 0.3699], ["O", "4e", 0.2359, 0.1929, 0.0387], ["O", "4e", 0.3648, 0.1645, 0.304], ["O", "4e", 0.3784, 0.0327, 0.7067], ["N", "4e", 0.0063, 0.1894, 0.7036], ["N", "4e", 0.1052, 0.0104, 0.3778], ["N", "4e", 0.1653, 0.6746, 0.5166], ["N", "4e", 0.3531, 0.6958, 0.2183], ["H", "4e", 0.0873, 0.0119, 0.8444], ["H", "4e", 0.3344, 0.5983, 0.7231], ["H", "4e", 0.4775, 0.6182, 0.4509], ["H", "4e", 0.4866, 0.707, 0.9331]], "relaxed_in": "r²SCAN+rVV10", "starting_structure": "a measured one from the Crystallography Open Database"}, "values": {"sites": {"Zn": {"Vzz_1e21_V_per_m2": 5.95, "asymmetry": 0.76, "isotope": "67Zn", "quadrupole_coupling_size_MHz": 17.5, "highest_NQR_line_MHz": 4.82}, "C1": {"Vzz_1e21_V_per_m2": -2.7, "asymmetry": 0.65}, "C2": {"Vzz_1e21_V_per_m2": -1.58, "asymmetry": 0.73}, "C3": {"Vzz_1e21_V_per_m2": -1.46, "asymmetry": 0.66}, "C4": {"Vzz_1e21_V_per_m2": -3.01, "asymmetry": 0.5}, "C5": {"Vzz_1e21_V_per_m2": -2.71, "asymmetry": 0.78}, "C6": {"Vzz_1e21_V_per_m2": 4.07, "asymmetry": 0.36}, "C7": {"Vzz_1e21_V_per_m2": 3.33, "asymmetry": 0.39}, "O1": {"Vzz_1e21_V_per_m2": -12.1, "asymmetry": 0.82, "isotope": "17O", "quadrupole_coupling_size_MHz": 7.51, "highest_NQR_line_MHz": 2.05}, "O2": {"Vzz_1e21_V_per_m2": -10.7, "asymmetry": 0.85, "isotope": "17O", "quadrupole_coupling_size_MHz": 6.61, "highest_NQR_line_MHz": 1.79}, "O3": {"Vzz_1e21_V_per_m2": -13.7, "asymmetry": 0.42, "isotope": "17O", "quadrupole_coupling_size_MHz": 8.5, "highest_NQR_line_MHz": 2.47}, "N1": {"Vzz_1e21_V_per_m2": 3.8, "asymmetry": 0.72, "Vzz_axis": "at 40° to its shortest bond (to C)", "isotope": "14N", "quadrupole_coupling_size_MHz": 1.88, "highest_NQR_line_MHz": 1.75}, "N2": {"Vzz_1e21_V_per_m2": 4.0, "asymmetry": 0.83, "Vzz_axis": "at 41° to its shortest bond (to C)", "isotope": "14N", "quadrupole_coupling_size_MHz": 1.98, "highest_NQR_line_MHz": 1.89}, "N3": {"Vzz_1e21_V_per_m2": -7.72, "asymmetry": 0.14, "Vzz_axis": "at 56° to its shortest bond (to C)", "isotope": "14N", "quadrupole_coupling_size_MHz": 3.81, "highest_NQR_line_MHz": 3.0}, "N4": {"Vzz_1e21_V_per_m2": -5.82, "asymmetry": 0.11, "Vzz_axis": "at 89° to its shortest bond (to C)", "isotope": "14N", "quadrupole_coupling_size_MHz": 2.88, "highest_NQR_line_MHz": 2.24}, "H1": {"Vzz_1e21_V_per_m2": 2.67, "asymmetry": 0.09, "isotope": "2H", "quadrupole_coupling_size_MHz": 0.185, "highest_NQR_line_MHz": 0.142}, "H2": {"Vzz_1e21_V_per_m2": 2.7, "asymmetry": 0.11, "isotope": "2H", "quadrupole_coupling_size_MHz": 0.186, "highest_NQR_line_MHz": 0.145}, "H3": {"Vzz_1e21_V_per_m2": 2.7, "asymmetry": 0.08, "isotope": "2H", "quadrupole_coupling_size_MHz": 0.186, "highest_NQR_line_MHz": 0.143}, "H4": {"Vzz_1e21_V_per_m2": 2.68, "asymmetry": 0.1, "isotope": "2H", "quadrupole_coupling_size_MHz": 0.185, "highest_NQR_line_MHz": 0.143}}}, "ground_state": {"method": "r²SCAN+rVV10", "program": "dft", "energy_above_hull_meV_per_atom": 140, "magnetic_order": "none"}, "notes_on_the_results": {"notes": ["By Löwdin's projections, N2's p orbital along the axis of Vzz holds 1.16 electrons, and the two across it 1.46 each on average; N3's p orbital along the axis of Vzz holds 1.59 electrons, and the two across it 1.18 each on average; N4's p orbital along the axis of Vzz holds 1.49 electrons, and the two across it 1.20 each on average. These counts move charge from anions to cations, so they compare only between sites with like neighbours, and to about 0.03 electron. In our tests such counts followed large changes of a gradient, but not always those of about 10%.", "Where the asymmetry is near 1, Vzz's sign and axis say little."]}, "run_times": {"this_property": ["r²SCAN+rVV10 single point with electric field gradients (76 atoms, 48 k-points): 41 s on 16 vCPUs (AMD EPYC).", "r²SCAN+rVV10 single point (76 atoms, 48 k-points): 56 s on 16 vCPUs (AMD EPYC).", "Together these used 26 vCPU-minutes."]}}